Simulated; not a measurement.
{"series": "Ions by the loss of Et from GaEtX2, in the gas", "what_changes": "the ligand X", "about": "These values are gathered from the members' own records, and the series may have further members that aren't given here. A pair of members is compared in the methods that have both. The methods disagree on it if two put it in opposite orders, each by more than any stated margin, and it's otherwise too close to tell if one is within that margin. Signs are counted likewise. A percentage is null where the mean size is within the margin. Agreement between methods doesn't show that they're right.", "quantities": [{"quantity": "the threshold at 0 K of dissociative attachment, with the electron on what is lost, in eV", "methods_and_checks": ["A threshold is the least energy that an electron has to bring for the parts at rest, with no barrier or resonance calculated, and a negative one means that the step gives out energy. Single points in PySCF, in a triple-zeta basis with diffuse functions (quadruple zeta for CCSD(T)), on ωB97X-D3(BJ) structures, with a shared spin–orbit shift and, unless the value is vertical, zero-point energy. A member may never have been made. Each ion has the lowest form that any start reached. Other isomers weren't searched for, and may lie lower. Thresholds of attachment aren't checked against measurements."], "members": [{"member": "e⁻ + GaH2Et → GaH2 + C2H5⁻ (X = H)", "ωB97M-V": 3.24, "PBE0-D3(BJ)": 3.28, "r²SCAN-D4": 3.18, "B2GP-PLYP-D3(BJ)": 3.33, "CCSD(T)": 3.27}, {"member": "e⁻ + GaMe2Et → GaMe2 + C2H5⁻ (X = Me)", "ωB97M-V": 3.25, "PBE0-D3(BJ)": 3.27, "r²SCAN-D4": 3.18, "B2GP-PLYP-D3(BJ)": 3.31, "CCSD(T)": 3.3}, {"member": "e⁻ + GaEtCl2 → GaCl2 + C2H5⁻ (X = Cl)", "ωB97M-V": 3.27, "PBE0-D3(BJ)": 3.3, "r²SCAN-D4": 3.21, "B2GP-PLYP-D3(BJ)": 3.35, "CCSD(T)": 3.33}], "agreement": {"margin": 0.05, "all methods": {"on_each_member's_sign": {"agree": 3, "disagree": 0}, "on_each_pair's_order": {"agree": 0, "disagree": 0, "too_close_to_tell": 3}}, "PBE0-D3(BJ) against ωB97M-V": {"on_each_member's_sign": {"agree": 3, "disagree": 0}, "on_each_pair's_order": {"agree": 0, "disagree": 0, "too_close_to_tell": 3}, "mean_difference": 0.03, "mean_absolute_difference_as_percent_of_the_mean_size": 0.9, "mean_absolute_difference_in_changes_between_members_as_percent_of_their_mean_size": null}, "r²SCAN-D4 against ωB97M-V": {"on_each_member's_sign": {"agree": 3, "disagree": 0}, "on_each_pair's_order": {"agree": 0, "disagree": 0, "too_close_to_tell": 3}, "mean_difference": -0.0633, "mean_absolute_difference_as_percent_of_the_mean_size": 1.9, "mean_absolute_difference_in_changes_between_members_as_percent_of_their_mean_size": null}, "B2GP-PLYP-D3(BJ) against ωB97M-V": {"on_each_member's_sign": {"agree": 3, "disagree": 0}, "on_each_pair's_order": {"agree": 0, "disagree": 0, "too_close_to_tell": 3}, "mean_difference": 0.0767, "mean_absolute_difference_as_percent_of_the_mean_size": 2.4, "mean_absolute_difference_in_changes_between_members_as_percent_of_their_mean_size": null}, "CCSD(T) against ωB97M-V": {"on_each_member's_sign": {"agree": 3, "disagree": 0}, "on_each_pair's_order": {"agree": 0, "disagree": 0, "too_close_to_tell": 3}, "mean_difference": 0.0467, "mean_absolute_difference_as_percent_of_the_mean_size": 1.4, "mean_absolute_difference_in_changes_between_members_as_percent_of_their_mean_size": null}}}, {"quantity": "the threshold at 0 K of dissociative ionisation, in eV", "methods_and_checks": ["A threshold is the least energy that an electron has to bring for the parts at rest, with no barrier or resonance calculated, and a negative one means that the step gives out energy. Single points in PySCF, in a triple-zeta basis with diffuse functions (quadruple zeta for CCSD(T)), on ωB97X-D3(BJ) structures, with a shared spin–orbit shift and, unless the value is vertical, zero-point energy. A member may never have been made. Each ion has the lowest form that any start reached. Other isomers weren't searched for, and may lie lower. The check that follows covers only the members that are marked as within it. On 16 measured thresholds of dissociative ionisation (of halomethanes, three hydrides and three carbonyls), ωB97M-V is off by a mean of 0.25 eV (2.1%), which passes the limit of 3% that was set beforehand, as do its trends."], "members": [{"member": "e⁻ + GaH2Et → GaH2⁺ + C2H5 + 2 e⁻ (X = H)", "ωB97M-V": 9.95, "PBE0-D3(BJ)": 9.93, "r²SCAN-D4": 9.9, "B2GP-PLYP-D3(BJ)": 9.94, "CCSD(T)": 10.05}, {"member": "e⁻ + GaMe2Et → GaMe2⁺ + C2H5 + 2 e⁻ (X = Me)", "ωB97M-V": 8.89, "PBE0-D3(BJ)": 8.79, "r²SCAN-D4": 8.74, "B2GP-PLYP-D3(BJ)": 8.85, "CCSD(T)": 9.03}, {"member": "e⁻ + GaEtCl2 → GaCl2⁺ + C2H5 + 2 e⁻ (X = Cl)", "ωB97M-V": 11.15, "PBE0-D3(BJ)": 11.09, "r²SCAN-D4": 11.04, "B2GP-PLYP-D3(BJ)": 11.12, "CCSD(T)": 11.23}], "agreement": {"margin": 0.05, "all methods": {"on_each_member's_sign": {"agree": 3, "disagree": 0}, "on_each_pair's_order": {"agree": 3, "disagree": 0}}, "PBE0-D3(BJ) against ωB97M-V": {"on_each_member's_sign": {"agree": 3, "disagree": 0}, "on_each_pair's_order": {"agree": 3, "disagree": 0}, "mean_difference": -0.06, "mean_absolute_difference_as_percent_of_the_mean_size": 0.6, "mean_absolute_difference_in_changes_between_members_as_percent_of_their_mean_size": 3.5}, "r²SCAN-D4 against ωB97M-V": {"on_each_member's_sign": {"agree": 3, "disagree": 0}, "on_each_pair's_order": {"agree": 3, "disagree": 0}, "mean_difference": -0.103, "mean_absolute_difference_as_percent_of_the_mean_size": 1.0, "mean_absolute_difference_in_changes_between_members_as_percent_of_their_mean_size": 4.4}, "B2GP-PLYP-D3(BJ) against ωB97M-V": {"on_each_member's_sign": {"agree": 3, "disagree": 0}, "on_each_pair's_order": {"agree": 3, "disagree": 0}, "mean_difference": -0.0267, "mean_absolute_difference_as_percent_of_the_mean_size": 0.3, "mean_absolute_difference_in_changes_between_members_as_percent_of_their_mean_size": 1.3}, "CCSD(T) against ωB97M-V": {"on_each_member's_sign": {"agree": 3, "disagree": 0}, "on_each_pair's_order": {"agree": 3, "disagree": 0}, "mean_difference": 0.107, "mean_absolute_difference_as_percent_of_the_mean_size": 1.1, "mean_absolute_difference_in_changes_between_members_as_percent_of_their_mean_size": 2.7}}}, {"quantity": "the threshold at 0 K of dissociative attachment, with the electron on what remains, in eV", "methods_and_checks": ["A threshold is the least energy that an electron has to bring for the parts at rest, with no barrier or resonance calculated, and a negative one means that the step gives out energy. Single points in PySCF, in a triple-zeta basis with diffuse functions (quadruple zeta for CCSD(T)), on ωB97X-D3(BJ) structures, with a shared spin–orbit shift and, unless the value is vertical, zero-point energy. A member may never have been made. Each ion has the lowest form that any start reached. Other isomers weren't searched for, and may lie lower. Thresholds of attachment aren't checked against measurements."], "members": [{"member": "e⁻ + GaH2Et → GaH2⁻ + C2H5 (X = H)", "ωB97M-V": 1.81, "PBE0-D3(BJ)": 1.77, "r²SCAN-D4": 1.64, "B2GP-PLYP-D3(BJ)": 1.91, "CCSD(T)": 1.86}, {"member": "e⁻ + GaMe2Et → GaMe2⁻ + C2H5 (X = Me)", "ωB97M-V": 2.03, "PBE0-D3(BJ)": 2.0, "r²SCAN-D4": 1.85, "B2GP-PLYP-D3(BJ)": 2.04, "CCSD(T)": 2.03}, {"member": "e⁻ + GaEtCl2 → GaCl2⁻ + C2H5 (X = Cl)", "ωB97M-V": -0.09, "PBE0-D3(BJ)": -0.07, "r²SCAN-D4": -0.18, "B2GP-PLYP-D3(BJ)": -0.02, "CCSD(T)": 0.01}], "agreement": {"margin": 0.05, "all methods": {"on_each_member's_sign": {"agree": 2, "disagree": 0, "too_close_to_tell": 1}, "on_each_pair's_order": {"agree": 3, "disagree": 0}}, "PBE0-D3(BJ) against ωB97M-V": {"on_each_member's_sign": {"agree": 3, "disagree": 0}, "on_each_pair's_order": {"agree": 3, "disagree": 0}, "mean_difference": -0.0167, "mean_absolute_difference_as_percent_of_the_mean_size": 2.3, "mean_absolute_difference_in_changes_between_members_as_percent_of_their_mean_size": 2.8}, "r²SCAN-D4 against ωB97M-V": {"on_each_member's_sign": {"agree": 3, "disagree": 0}, "on_each_pair's_order": {"agree": 3, "disagree": 0}, "mean_difference": -0.147, "mean_absolute_difference_as_percent_of_the_mean_size": 11.2, "mean_absolute_difference_in_changes_between_members_as_percent_of_their_mean_size": 4.2}, "B2GP-PLYP-D3(BJ) against ωB97M-V": {"on_each_member's_sign": {"agree": 2, "disagree": 0, "too_close_to_tell": 1}, "on_each_pair's_order": {"agree": 3, "disagree": 0}, "mean_difference": 0.06, "mean_absolute_difference_as_percent_of_the_mean_size": 4.6, "mean_absolute_difference_in_changes_between_members_as_percent_of_their_mean_size": 4.2}, "CCSD(T) against ωB97M-V": {"on_each_member's_sign": {"agree": 2, "disagree": 0, "too_close_to_tell": 1}, "on_each_pair's_order": {"agree": 3, "disagree": 0}, "mean_difference": 0.05, "mean_absolute_difference_as_percent_of_the_mean_size": 3.8, "mean_absolute_difference_in_changes_between_members_as_percent_of_their_mean_size": 4.7}}}]}